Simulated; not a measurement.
{"formula": "Zn4MnSe5", "space_group": "R3m", "property": "phonon spectrum", "method": {"name": "harmonic phonons by finite displacements in r²SCAN", "program": "The DFT code for the forces and phonopy 4.13 for the dynamical matrices, with our own scripts for the force constants, their interpolation and the sums", "known_error": "In our tests of r²SCAN on magnetic insulators, mostly with a U, the highest optical frequency at Γ, without any longitudinal shift, was typically 1% from the measured one and at worst 35% (17 crystals), and the entropy, which lacks the spins' part, up to 22% too low (4). Those tests had phonopy's usual interpolation, and not this one, which hasn't been tested against measurement. It's least sure for the softest sound waves, which it can make too stiff or too soft, and so for the displacements, above all in layers, chains or molecules."}, "notes": ["The force constants are from frozen waves at 8 distinct wavevectors, on a superlattice that is at least 8 Å across.", "In its magnetic state the force constants repeat in a cell 2 times the primitive one, in which modes are counted.", "The LO–TO splitting is from Born charges and ε∞ found by perturbation theory with PBEsol+U, on the crystal as relaxed in PBEsol+U, with a U of 3.9 eV on Mn, so the longitudinal modes and the highest frequency are less sure than the rest.", "The modes are counted in a larger cell than the crystal's primitive one, and each wave holds several of the crystal's own. So Γ, the zone's boundary and a wave that doubles the cell are here the larger cell's, and no frequency counts as the crystal's value at one of those.", "On a superlattice under 10 Å across the displacements may be off by 5% or more, since it has few of the long waves on which they rest.", "The sums over the modes are given whether or not the crystal survives to each temperature, and leave out anharmonicity, thermal expansion and the spins' part.", "An instability between the calculated wavevectors could be missed, as could a weak one to a uniform strain.", "The Debye temperature is that of a Debye spectrum with the same mean frequency, and can lie far from the usual one, which rests on the sound waves.", "Wavevectors q are in the reciprocal axes of the conventional cell.", "The remaining notes are on the crystal's structure and ground state.", "r²SCAN can choose the wrong magnetic order, or give one to a crystal that really has none."], "caution": "The crystal's structure or ground state is in some doubt; see the notes after the results.", "values": {"has_imaginary_modes": false, "highest_frequency_cm-1": 255, "dispersion_in_the_larger_cell_cm-1": {"(ζ, 0, 0)": {"ζ = 0": [0, 0, 0, 34, 34, 38, 38, 50, 50, 54, 54, 54, 59, 63, 66, 67, 70, 71, 72, 84, 88, 88, 94, 155, 155, 161, 162, 163, 165, 190, 197, 197, 198, 199, 200, 202, 203, 203, 204, 204, 204, 204, 205, 205, 206, 207, 209, 210, 215, 216, 216, 216, 223, 225, 226, 229, 231, 238, 244, 249], "ζ = 3/8*": [25, 27, 39, 40, 46, 52, 55, 57, 59, 59, 60, 63, 64, 66, 66, 69, 71, 71, 71, 74, 81, 93, 117, 134, 138, 149, 152, 163, 164, 176, 194, 196, 198, 199, 201, 202, 203, 203, 204, 204, 205, 205, 206, 206, 207, 209, 212, 212, 215, 217, 220, 223, 225, 226, 229, 229, 233, 235, 244, 247], "ζ = 3/4": [43, 43, 49, 49, 51, 51, 54, 54, 59, 59, 64, 64, 68, 68, 69, 69, 85, 85, 90, 90, 98, 98, 116, 116, 133, 133, 142, 142, 162, 162, 197, 197, 198, 198, 202, 202, 203, 203, 204, 204, 204, 204, 205, 205, 206, 206, 215, 215, 218, 218, 224, 224, 227, 227, 232, 232, 237, 237, 243, 243]}, "(ζ, ζ, 0)": {"ζ = 0": [0, 0, 0, 34, 34, 38, 38, 50, 50, 54, 54, 54, 59, 63, 66, 67, 70, 71, 72, 84, 88, 88, 94, 155, 155, 161, 162, 163, 165, 190, 196, 197, 198, 198, 200, 202, 203, 203, 204, 204, 204, 204, 205, 205, 206, 207, 209, 210, 215, 216, 216, 216, 223, 225, 225, 229, 231, 238, 245, 249], "ζ = 1/3*": [48, 52, 58, 62, 64, 64, 66, 68, 70, 71, 72, 74, 77, 84, 85, 96, 97, 98, 100, 101, 110, 118, 137, 147, 157, 163, 165, 165, 166, 166, 189, 192, 193, 193, 194, 199, 199, 204, 205, 206, 206, 206, 207, 207, 208, 209, 211, 213, 215, 215, 218, 219, 219, 221, 224, 226, 228, 233, 235, 239], "ζ = 1/2": [53, 53, 59, 59, 63, 63, 66, 66, 66, 66, 70, 70, 71, 71, 72, 72, 84, 84, 88, 88, 155, 155, 162, 162, 163, 163, 165, 165, 190, 190, 197, 197, 198, 198, 200, 200, 204, 204, 204, 204, 205, 205, 205, 205, 207, 207, 209, 209, 210, 210, 215, 215, 216, 216, 223, 223, 226, 226, 233, 233]}, "(0, 0, ζ)": {"ζ = 0": [0, 0, 0, 34, 34, 38, 38, 50, 50, 54, 54, 54, 59, 63, 66, 67, 70, 71, 72, 84, 88, 88, 94, 155, 155, 161, 162, 163, 165, 190, 196, 197, 197, 198, 200, 202, 202, 203, 203, 204, 204, 204, 204, 205, 205, 207, 209, 210, 215, 216, 216, 220, 221, 225, 226, 230, 231, 238, 239, 254], "ζ = 3/4*": [10, 10, 24, 29, 29, 42, 42, 49, 49, 53, 54, 54, 57, 60, 66, 70, 70, 70, 72, 75, 81, 87, 111, 145, 153, 158, 167, 168, 170, 186, 196, 197, 198, 198, 201, 202, 202, 203, 203, 204, 204, 204, 204, 205, 205, 207, 209, 209, 213, 215, 216, 220, 225, 225, 226, 230, 231, 236, 242, 254], "ζ = 3/2": [18, 18, 22, 22, 45, 45, 46, 48, 48, 49, 52, 53, 54, 54, 62, 65, 70, 72, 73, 77, 82, 85, 126, 132, 151, 156, 168, 172, 176, 180, 196, 197, 199, 199, 201, 202, 202, 203, 203, 204, 204, 204, 204, 205, 205, 207, 209, 210, 211, 214, 216, 220, 225, 226, 228, 230, 231, 234, 245, 255]}}, "density_of_states": {"bin_width_cm-1": 20, "percent_of_modes": [0, 2, 8, 16, 9, 1, 2, 6, 6, 8, 29, 12, 1]}, "mean_frequency_cm-1": 153, "mean_frequency_by_element_cm-1": {"Zn": 145, "Mn": 167, "Se": 157}, "debye_temperature_of_the_mean_frequency_K": 294, "widest_gap_cm-1": 0, "zero_point_energy_meV_per_atom": 28.5, "vibrational_free_energy_meV_per_atom": {"50 K": 28, "100 K": 23, "200 K": 1, "298 K": -31, "600 K": -175, "1000 K": -424}, "vibrational_entropy_J_per_K_mol_atoms": {"50 K": 4.9, "100 K": 13.5, "200 K": 27.2, "298 K": 36.4, "600 K": 53.4, "1000 K": 66.0}, "isochoric_heat_capacity_J_per_K_mol_atoms": {"50 K": 8.3, "100 K": 16.6, "200 K": 22.2, "298 K": 23.7, "600 K": 24.6, "1000 K": 24.8}, "isochoric_specific_heat_at_298_K_J_per_g_K": 0.333, "mean_on_site_force_constant_N_per_m": {"Zn": 97, "Mn": 109, "Se": 134}, "rms_displacement_along_one_axis_at_298_K_Å": {"Zn": 0.116, "Mn": 0.125, "Se": 0.104}, "rms_displacement_along_one_axis_at_0_K_Å": {"Zn": 0.049, "Mn": 0.051, "Se": 0.043}, "rms_displacement_by_axis_at_298_K_Å": {"Zn": {"c": 0.117, "perpendicular to c": 0.116}, "Mn": {"c": 0.114, "perpendicular to c": 0.129}, "Se": {"c": 0.102, "perpendicular to c": 0.104}}}, "structure": {"cell": {"a": 4.022, "c": 49.624}, "sites": [["Zn", "3a", 0, 0, 0], ["Zn", "3a", 0, 0, 0.1972], ["Zn", "3a", 0, 0, 0.399], ["Zn", "3a", 0, 0, 0.7981], ["Mn", "3a", 0, 0, 0.5983], ["Se", "3a", 0, 0, 0.1477], ["Se", "3a", 0, 0, 0.3496], ["Se", "3a", 0, 0, 0.5471], ["Se", "3a", 0, 0, 0.7487], ["Se", "3a", 0, 0, 0.9505]], "relaxed_in": "r²SCAN", "starting_structure": "a calculated one from the Alexandria database"}, "ground_state": {"method": "r²SCAN", "program": "dft", "energy_above_hull_meV_per_atom": 6, "magnetic_order": "antiferromagnetic"}, "notes_on_the_results": {"notes": ["For the interpolation, each force constant, apart from the dipoles' part, which is summed by Ewald's method, is shared among its pair's periodic images, with weights that fall as the seventh power of their distance, and the shares are then adjusted to meet Born and Huang's conditions of rotational invariance and zero stress. That leaves the modes at the superlattice's own wavevectors as they were calculated.", "At Γ the optical modes are at 34, 34, 38, 38, 50, 50, 54, 54, 54, 59, 63, 66, 67, 70, 71, 72, 84, 88, 88, 94, 155, 155, 161, 162, 163, 165, 190, 196, 197, 197, 198, 200, 202, 202, 203, 203, 204, 204, 204, 204, 205, 205, 206, 207, 209, 210, 215, 216, 216, 220, 223, 225, 226, 230, 231, 238 and 248 cm⁻¹. That is without the field of a longitudinal wave, with which the highest is 254 cm⁻¹.", "On the zone's boundary, where a wave doubles the cell, the lowest mode at each point is 18 cm⁻¹ at q = (0, 0, 3/2), 42 cm⁻¹ at q = (0, 1/4, 1/2), 43 cm⁻¹ at q = (1/4, 0, 1), 52 cm⁻¹ at q = (1/2, 0, 1/2), 53 cm⁻¹ at q = (0, 1/2, 1), 58 cm⁻¹ at q = (1/4, 1/4, 0) and 61 cm⁻¹ at q = (1/4, 1/4, 3/2). The softest has 54% of its kinetic energy on Se and 45% on Zn, and moves the atoms mostly perpendicular to c.", "The spectrum has no gap wider than 6 cm⁻¹.", "The forces are those of its calculated antiferromagnetic order at 0 K.", "The dispersion's lines are in the reciprocal axes of the conventional cell, and run from Γ up to the wave that doubles the cell in which modes are counted, so each point also has the modes that are folded onto it. A point with * is interpolated, which is least sure for the lowest branches, and can make a real mode imaginary, or an imaginary one real. At ζ = 0 the longitudinal modes have their shift for that direction. On a superlattice under 10 Å across, a low mode with * can be off by half or more, as one was in our test of HfVGe. The moments make some equivalent directions unlike. Each line is only one of those, and its indices don't say which.", "The remaining notes are on the crystal's structure and ground state.", "A non-collinear magnetic order, of which none was calculated, is likely to be lower.", "In its magnetic order, a distortion shifts atoms by up to 0.02 Å, which is averaged out in the structure that is given.", "Without a U, the gap in r²SCAN of a compound with moments on an open d shell can be several times too narrow."]}, "run_times": {"this_property": ["r²SCAN single point, 273 runs (spin-polarised): from 37 s (40 atoms, 32 k-points) to 11 min (80 atoms, 16 k-points) on 16 vCPUs, summing to 17 h.", "PBEsol+U single point, 2 runs (40 atoms, spin-polarised): 33 s (12 k-points) and 45 s (48 k-points) on 16 vCPUs.", "PBEsol+U relaxation (40 atoms, 12 k-points, spin-polarised, 5 steps): 46 s on 16 vCPUs (Intel Xeon).", "PBEsol+U single point with band energies, 2 runs (40 atoms, 48 k-points, spin-polarised): 2.4 min (bands at 30 k-points) and 2.7 min (bands at 5 k-points) on 16 vCPUs (Intel Xeon).", "PBEsol+U DFPT permittivity and Born charges with their ground state (40 atoms, 25 k-points, 128-point k-mesh for the field's response in a reduced basis, spin-polarised): 58 min on 32 vCPUs (Intel Xeon).", "phonopy, phonon spectrum and thermal properties from given force constants (20 atoms): 13 s on 4 vCPUs (Intel Xeon).", "phonopy, phonon spectrum and thermal properties from given force constants (20 atoms): 23 s on 1 vCPU (Intel Xeon).", "phonopy, phonon density of states from given force constants (20 atoms): 6 s on 1 vCPU (Intel Xeon).", "phonopy, phonon dispersion from given force constants (20 atoms): 1 s on 1 vCPU (Intel Xeon).", "Together these used 298 vCPU-hours."]}}